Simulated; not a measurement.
{"formula": "YbBe2Si2", "space_group": "P4/nmm", "property": "Bader charges", "method": {"name": "r²SCAN, with Bader's analysis of the density", "program": "our DFT code", "known_error": "In our tests on over 100 crystals, our DFT code's and VASP's mean charges of an element differed by 0.01 e in the median, and by about 0.3 e at most, in perchlorates, where our DFT code's match a calculation with all the electrons."}, "notes": ["Sites are numbered by element in the order of the structure's list, and are given only where an element's atoms differ by 0.05 e or more.", "A Bader charge is not an oxidation state: in a salt it's usually smaller, and in an alloy it also counts how the atoms share the space.", "Our own script averages the atoms' charges, and gives any maximum of the density on a bond between two like atoms of a non-metal or metalloid to those atoms.", "Electrons between the atoms, as in an electride, count as an atom's unless the density has a maximum there.", "The values leave out spin–orbit coupling.", "The remaining notes are on the crystal's structure and ground state.", "r²SCAN binds trivalent Yb too weakly, by about 0.6 eV for each Yb atom beyond its usual error, and divalent YbCl₂ by 0.4, in our tests against measurement. It also puts Yb's filled 4f levels too high, which narrows the gap of a compound of divalent Yb or closes it."], "structure": {"origin_choice": 2, "cell": {"a": 3.846, "c": 9.566}, "sites": [["Yb", "2c", 0.25, 0.25, 0.2515], ["Be", "2a", 0.75, 0.25, 0], ["Be", "2c", 0.25, 0.25, 0.633], ["Si", "2b", 0.75, 0.25, 0.5], ["Si", "2c", 0.25, 0.25, 0.8657]], "relaxed_in": "r²SCAN", "starting_structure": "a calculated one from the Alexandria database"}, "values": {"mean_charges_e": {"Yb": 1.38, "Be": 1.41, "Si": -2.1}, "charges_of_unlike_sites_e": {"Si1": -1.52, "Si2": -2.69}, "mean_basin_volumes_Å3": {"Yb": 14.8, "Be": 3.0, "Si": 25.0}}, "ground_state": {"method": "r²SCAN", "program": "our DFT code", "energy_above_hull_meV_per_atom": 17, "magnetic_order": "none"}, "notes_on_the_results": {"notes": ["The remaining notes are on the crystal's structure and ground state.", "Spin–orbit coupling takes the ground state's density of states at the Fermi level from 0.21 to 0.28 per eV per atom."]}, "run_times": {"this_property": ["Our DFT code, r²SCAN single point with Bader charges (10 atoms, 648 k-points): 42 s on 4 vCPUs (Intel Xeon)."]}}